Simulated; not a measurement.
{"formula": "Ca2GaSi3", "space_group": "Fmmm", "property": "electric field gradients and quadrupole couplings", "method": {"name": "r²SCAN", "program": "dft", "known_error": "In our tests on 74 crystals, 83 quadrupole couplings of various elements lay typically 10% from the measured ones, and within 25% four times in five, though small ones can be far off."}, "notes": ["The gradients are for atoms at rest. Vzz is the tensor's principal value of largest size. A coupling is the size of eQVzz/h, for the isotope's tabulated quadrupole moment Q (Stone, IAEA, INDC(NDS)-0833, 2021). A site's number counts its element's sites in the structure's order."], "caution": "Some of these results are doubtful; see the notes after them.", "values": {"sites": {"Ca1": {"Vzz_1e21_V_per_m2": 0.73, "asymmetry": 0.52, "isotope": "43Ca", "quadrupole_coupling_size_MHz": 0.72, "highest_NQR_line_MHz": 0.15}, "Ca2": {"Vzz_1e21_V_per_m2": 0.55, "asymmetry": 0.74, "isotope": "43Ca", "quadrupole_coupling_size_MHz": 0.539, "highest_NQR_line_MHz": 0.109}, "Ga": {"Vzz_1e21_V_per_m2": -0.41, "asymmetry": 0.33, "Vzz_axis": "along b", "isotope": "69Ga", "quadrupole_coupling_size_MHz": 1.71, "highest_NQR_line_MHz": 0.869}, "Si1": {"Vzz_1e21_V_per_m2": -1.73, "asymmetry": 0.45}, "Si2": {"Vzz_1e21_V_per_m2": -1.89, "asymmetry": 0.42}}}, "structure": {"cell": {"a": 8.125, "b": 8.709, "c": 14.075}, "sites": [["Ca", "8f", 0.25, 0.25, 0.25], ["Ca", "8h", 0, 0.2475, 0], ["Ga", "8i", 0, 0, 0.3335], ["Si", "8i", 0, 0, 0.165], ["Si", "16n", 0.2478, 0, 0.0824]], "relaxed_in": "r²SCAN", "starting_structure": "a guess, made by putting other elements into a known structure and scaling its cell"}, "ground_state": {"method": "r²SCAN", "program": "dft", "energy_above_hull_meV_per_atom": 48, "magnetic_order": "none"}, "notes_on_the_results": {"notes": ["At Ga, a coarser mesh of k-points changes the gradient by 11%.", "By Löwdin's projections, Ga's p orbital along the axis of Vzz holds 0.97 electrons, and the two across it 0.77 each on average. These counts move charge from anions to cations, so they compare only between sites with like neighbours, and to about 0.03 electron. In our tests such counts followed large changes of a gradient, but not always those of about 10%.", "At Ca1, Ca2, Si1 and Si2, a coarser mesh of k-points may change the gradient by up to a quarter, or by 0.04 × 10²¹ V/m² where it is small.", "The remaining notes are on the crystal's structure and ground state.", "Another structure of this formula, one from Alexandria in space group Imm2, lies 30 meV per atom below the crystal."]}, "run_times": {"this_property": ["r²SCAN single point with electric field gradients, 2 runs (12 atoms): 9 s (360 k-points) and 16 s (864 k-points) on 16 vCPUs (Intel Xeon).", "r²SCAN single point (12 atoms, 360 k-points): 13 s on 16 vCPUs (Intel Xeon).", "Together these used 10 vCPU-minutes."]}}